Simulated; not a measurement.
{"material": "amorphous Ge₀.₈Ba₀.₂O₁.₈ on GaN", "family": "amorphous insulators on GaN and silicon carbide", "design": {"channel": "GaN", "host": "Ge", "guest": "Ba", "share": 0.2, "nitrogen": 0}, "what": "one periodic stack of amorphous Ge₀.₈Ba₀.₂O₁.₈ and GaN(0001), with two interfaces", "formula": "Ba8Ga120Ge32H18N120O81", "method": "Quenched from the melt with the learned potential PET-MAD, and partly relaxed in r²SCAN with the channel's inner planes held. The barriers use this stack's line-up, HSE06 edges for the channel, and dielectric-dependent PBE0 edges for the vibrating glass. The channel is two mirrored halves, whose backs are capped with hydrogen and face each other across a gap.", "check_against_measurements": {"summary": "Barriers for holes were compared with 18 photoemission values from three groups, mostly of simple oxides on GaN. A change of insulator within one group's values was 0.63 eV off, against 1.03 eV for predicting no change, but among the metal oxides alone it was hardly better than predicting no change. Barriers for electrons failed the same check (1.6 eV off, no better than no change), and oxynitrides, the interface's own dipole and the other properties are unchecked.", "properties": {"barrier for holes": {"bar": "missed, with an error in a change of 0.63 eV, where 0.5 was allowed and predicting no change gives 1.03", "least_change_taken_as_resolved": "0.65 eV"}}, "failed": {"barrier for electrons": "an error in a change of 1.63 eV, against a bar of 0.50 and 1.60 for predicting no change"}}, "known_limit": "Against 12 measured cases on GaN and SiC, ten of this method's conduction edges were within about 0.8 eV, as often high as low. MgO's was about 3 eV too low, and that of an oxide of Al and Ti 1.5 eV too high. So a change in the barrier for electrons between insulators was no better than predicting none.", "caveats": ["By our own rule, a cell is partly crystallised if its cations' strongest Bragg peak is over half a perfect crystal's. Glassy ones have 0.15 to 0.4 of it, and some lie between.", "The hybrid's gaps of these glasses can miss those of real films by about 2 eV either way. Silica's is 9.9 eV against a measured 8.9 (Afanas'ev and Stesmans, 2000), and MgO's barriers on GaN are 2.3 eV for holes and 0.1 for electrons, against a measured 1.2 and 2.8 (Supardan and colleagues, 2019)."], "quench_ps": 13.8, "partly_crystallised": false, "strongest_bragg_peak_of_the_cations": 0.174, "barriers_ev": {"electrons": 0.522, "holes": 2.337}, "r2scan_gap_at_one_k_point_ev": 2.403, "largest_force_left_ev_angstrom": 0.419, "structure_from_learned_potential": {"lattice_angstrom": [[9.567, 5.524, 0.0], [-9.567, 5.524, 0.0], [0.0, 0.0, 48.551]], "sites_fractional": [["Ga", 0.0028, 0.499, 0.5785], ["Ga", 0.171, 0.8341, 0.5801], ["Ga", 0.9937, 0.9874, 0.5763], ["Ga", 0.1691, 0.3326, 0.5761], ["Ga", 0.3513, 0.6682, 0.577], ["Ga", 0.3301, 0.1687, 0.5773], ["Ga", 0.4921, 0.5117, 0.5782], ["Ga", 0.6503, 0.8153, 0.576], ["Ga", 0.5006, 0.0056, 0.5783], ["Ga", 0.6658, 0.3318, 0.578], ["Ga", 0.8334, 0.6594, 0.5791], ["Ga", 0.8404, 0.1644, 0.5791], ["N", 0.1761, 0.6677, 0.5673], ["N", 0.3332, 0.0037, 0.5646], ["N", 0.1598, 0.1595, 0.5643], ["N", 0.3291, 0.4996, 0.5613], ["N", 0.5004, 0.8428, 0.5634], ["N", 0.498, 0.3391, 0.5666], ["N", 0.6724, 0.6619, 0.5637], ["N", 0.8239, 0.989, 0.5652], ["N", 0.6722, 0.1669, 0.5656], ["N", 0.8351, 0.4966, 0.5643], ["N", 0.0011, 0.8233, 0.5651], ["N", 0.0026, 0.3334, 0.5646], ["Ga", 0.1681, 0.6669, 0.5257], ["Ga", 0.333, 0.9999, 0.5247], ["Ga", 0.166, 0.1658, 0.5242], ["Ga", 0.3332, 0.5003, 0.5228], ["Ga", 0.4998, 0.8349, 0.5238], ["Ga", 0.5001, 0.3348, 0.5253], ["Ga", 0.6681, 0.6657, 0.5242], ["Ga", 0.8317, 0.9989, 0.5248], ["Ga", 0.6678, 0.1665, 0.5252], ["Ga", 0.8336, 0.4999, 0.5247], ["Ga", 0.0, 0.8309, 0.5249], ["Ga", 0.0003, 0.3338, 0.5246], ["N", 0.0, 0.5, 0.5112], ["N", 0.1667, 0.8333, 0.5112], ["N", 0.0, 0.0, 0.5112], ["N", 0.1667, 0.3333, 0.5112], ["N", 0.3333, 0.6667, 0.5112], ["N", 0.3333, 0.1667, 0.5112], ["N", 0.5, 0.5, 0.5112], ["N", 0.6667, 0.8333, 0.5112], ["N", 0.5, 0.0, 0.5112], ["N", 0.6667, 0.3333, 0.5112], ["N", 0.8333, 0.6667, 0.5112], ["N", 0.8333, 0.1667, 0.5112], ["Ga", 0.0, 0.5, 0.4709], ["Ga", 0.1667, 0.8333, 0.4709], ["Ga", 0.0, 0.0, 0.4709], ["Ga", 0.1667, 0.3333, 0.4709], ["Ga", 0.3333, 0.6667, 0.4709], ["Ga", 0.3333, 0.1667, 0.4709], ["Ga", 0.5, 0.5, 0.4709], ["Ga", 0.6667, 0.8333, 0.4709], ["Ga", 0.5, 0.0, 0.4709], ["Ga", 0.6667, 0.3333, 0.4709], ["Ga", 0.8333, 0.6667, 0.4709], ["Ga", 0.8333, 0.1667, 0.4709], ["N", 0.1667, 0.6667, 0.4577], ["N", 0.3333, 1.0, 0.4577], ["N", 0.1667, 0.1667, 0.4577], ["N", 0.3333, 0.5, 0.4577], ["N", 0.5, 0.8333, 0.4577], ["N", 0.5, 0.3333, 0.4577], ["N", 0.6667, 0.6667, 0.4577], ["N", 0.8333, 1.0, 0.4577], ["N", 0.6667, 0.1667, 0.4577], ["N", 0.8333, 0.5, 0.4577], ["N", 0.0, 0.8333, 0.4577], ["N", 1.0, 0.3333, 0.4577], ["Ga", 0.1667, 0.6667, 0.4174], ["Ga", 0.3333, 1.0, 0.4174], ["Ga", 0.1667, 0.1667, 0.4174], ["Ga", 0.3333, 0.5, 0.4174], ["Ga", 0.5, 0.8333, 0.4174], ["Ga", 0.5, 0.3333, 0.4174], ["Ga", 0.6667, 0.6667, 0.4174], ["Ga", 0.8333, 1.0, 0.4174], ["Ga", 0.6667, 0.1667, 0.4174], ["Ga", 0.8333, 0.5, 0.4174], ["Ga", 0.0, 0.8333, 0.4174], ["Ga", 1.0, 0.3333, 0.4174], ["N", 0.0, 0.5, 0.4042], ["N", 0.1667, 0.8333, 0.4042], ["N", 0.0, 0.0, 0.4042], ["N", 0.1667, 0.3333, 0.4042], ["N", 0.3333, 0.6667, 0.4042], ["N", 0.3333, 0.1667, 0.4042], ["N", 0.5, 0.5, 0.4042], ["N", 0.6667, 0.8333, 0.4042], ["N", 0.5, 0.0, 0.4042], ["N", 0.6667, 0.3333, 0.4042], ["N", 0.8333, 0.6667, 0.4042], ["N", 0.8333, 0.1667, 0.4042], ["Ga", 0.0, 0.5, 0.3639], ["Ga", 0.1667, 0.8333, 0.3639], ["Ga", 0.0, 0.0, 0.3639], ["Ga", 0.1667, 0.3333, 0.3639], ["Ga", 0.3333, 0.6667, 0.3639], ["Ga", 0.3333, 0.1667, 0.3639], ["Ga", 0.5, 0.5, 0.3639], ["Ga", 0.6667, 0.8333, 0.3639], ["Ga", 0.5, 0.0, 0.3639], ["Ga", 0.6667, 0.3333, 0.3639], ["Ga", 0.8333, 0.6667, 0.3639], ["Ga", 0.8333, 0.1667, 0.3639], ["N", 0.1667, 0.6667, 0.3507], ["N", 0.3333, 1.0, 0.3507], ["N", 0.1667, 0.1667, 0.3507], ["N", 0.3333, 0.5, 0.3507], ["N", 0.5, 0.8333, 0.3507], ["N", 0.5, 0.3333, 0.3507], ["N", 0.6667, 0.6667, 0.3507], ["N", 0.8333, 1.0, 0.3507], ["N", 0.6667, 0.1667, 0.3507], ["N", 0.8333, 0.5, 0.3507], ["N", 0.0, 0.8333, 0.3507], ["N", 1.0, 0.3333, 0.3507], ["H", 0.3333, 1.0, 0.3297], ["H", 0.1667, 0.1667, 0.3297], ["H", 0.3333, 0.5, 0.3297], ["H", 0.5, 0.8333, 0.3297], ["H", 0.6667, 0.6667, 0.3297], ["H", 0.6667, 0.1667, 0.3297], ["H", 0.8333, 0.5, 0.3297], ["H", 0.0, 0.8333, 0.3297], ["H", 1.0, 0.3333, 0.3297], ["Ga", 0.0, 0.5016, 0.9999], ["Ga", 0.1654, 0.8328, 0.0007], ["Ga", 0.0013, 0.0009, 0.0029], ["Ga", 0.1631, 0.3315, 0.9977], ["Ga", 0.3387, 0.6711, 0.9998], ["Ga", 0.3311, 0.1617, 0.0004], ["Ga", 0.5037, 0.4954, 0.9981], ["Ga", 0.6715, 0.8327, 0.9972], ["Ga", 0.4983, 0.001, 0.0006], ["Ga", 0.6654, 0.3277, 0.0031], ["Ga", 0.8323, 0.6641, 0.0006], ["Ga", 0.8345, 0.1685, 0.9995], ["N", 0.1696, 0.668, 0.013], ["N", 0.3302, 0.9973, 0.0146], ["N", 0.1686, 0.1708, 0.0134], ["N", 0.3352, 0.499, 0.0104], ["N", 0.5069, 0.836, 0.0124], ["N", 0.4956, 0.3297, 0.0139], ["N", 0.664, 0.6642, 0.0127], ["N", 0.8322, 0.9999, 0.013], ["N", 0.6669, 0.1614, 0.0143], ["N", 0.8323, 0.4979, 0.0138], ["N", 0.9995, 0.8305, 0.014], ["N", 0.002, 0.3365, 0.0131], ["Ga", 0.1673, 0.667, 0.0532], ["Ga", 0.333, 0.9998, 0.0539], ["Ga", 0.1677, 0.1683, 0.0534], ["Ga", 0.3337, 0.4994, 0.052], ["Ga", 0.5019, 0.834, 0.0527], ["Ga", 0.4988, 0.3332, 0.0536], ["Ga", 0.6658, 0.6666, 0.0528], ["Ga", 0.8319, 0.9996, 0.0531], ["Ga", 0.6668, 0.1652, 0.0538], ["Ga", 0.8337, 0.5001, 0.0537], ["Ga", 0.0002, 0.8326, 0.0538], ["Ga", 0.0006, 0.3338, 0.053], ["N", 0.0, 0.5, 0.0667], ["N", 0.1667, 0.8333, 0.0667], ["N", 0.0, 0.0, 0.0667], ["N", 0.1667, 0.3333, 0.0667], ["N", 0.3333, 0.6667, 0.0667], ["N", 0.3333, 0.1667, 0.0667], ["N", 0.5, 0.5, 0.0667], ["N", 0.6667, 0.8333, 0.0667], ["N", 0.5, 0.0, 0.0667], ["N", 0.6667, 0.3333, 0.0667], ["N", 0.8333, 0.6667, 0.0667], ["N", 0.8333, 0.1667, 0.0667], ["Ga", 0.0, 0.5, 0.107], ["Ga", 0.1667, 0.8333, 0.107], ["Ga", 0.0, 0.0, 0.107], ["Ga", 0.1667, 0.3333, 0.107], ["Ga", 0.3333, 0.6667, 0.107], ["Ga", 0.3333, 0.1667, 0.107], ["Ga", 0.5, 0.5, 0.107], ["Ga", 0.6667, 0.8333, 0.107], ["Ga", 0.5, 0.0, 0.107], ["Ga", 0.6667, 0.3333, 0.107], ["Ga", 0.8333, 0.6667, 0.107], ["Ga", 0.8333, 0.1667, 0.107], ["N", 0.1667, 0.6667, 0.1202], ["N", 0.3333, 1.0, 0.1202], ["N", 0.1667, 0.1667, 0.1202], ["N", 0.3333, 0.5, 0.1202], ["N", 0.5, 0.8333, 0.1202], ["N", 0.5, 0.3333, 0.1202], ["N", 0.6667, 0.6667, 0.1202], ["N", 0.8333, 1.0, 0.1202], ["N", 0.6667, 0.1667, 0.1202], ["N", 0.8333, 0.5, 0.1202], ["N", 0.0, 0.8333, 0.1202], ["N", 1.0, 0.3333, 0.1202], ["Ga", 0.1667, 0.6667, 0.1605], ["Ga", 0.3333, 1.0, 0.1605], ["Ga", 0.1667, 0.1667, 0.1605], ["Ga", 0.3333, 0.5, 0.1605], ["Ga", 0.5, 0.8333, 0.1605], ["Ga", 0.5, 0.3333, 0.1605], ["Ga", 0.6667, 0.6667, 0.1605], ["Ga", 0.8333, 1.0, 0.1605], ["Ga", 0.6667, 0.1667, 0.1605], ["Ga", 0.8333, 0.5, 0.1605], ["Ga", 0.0, 0.8333, 0.1605], ["Ga", 1.0, 0.3333, 0.1605], ["N", 0.0, 0.5, 0.1737], ["N", 0.1667, 0.8333, 0.1737], ["N", 0.0, 0.0, 0.1737], ["N", 0.1667, 0.3333, 0.1737], ["N", 0.3333, 0.6667, 0.1737], ["N", 0.3333, 0.1667, 0.1737], ["N", 0.5, 0.5, 0.1737], ["N", 0.6667, 0.8333, 0.1737], ["N", 0.5, 0.0, 0.1737], ["N", 0.6667, 0.3333, 0.1737], ["N", 0.8333, 0.6667, 0.1737], ["N", 0.8333, 0.1667, 0.1737], ["Ga", 0.0, 0.5, 0.214], ["Ga", 0.1667, 0.8333, 0.214], ["Ga", 0.0, 0.0, 0.214], ["Ga", 0.1667, 0.3333, 0.214], ["Ga", 0.3333, 0.6667, 0.214], ["Ga", 0.3333, 0.1667, 0.214], ["Ga", 0.5, 0.5, 0.214], ["Ga", 0.6667, 0.8333, 0.214], ["Ga", 0.5, 0.0, 0.214], ["Ga", 0.6667, 0.3333, 0.214], ["Ga", 0.8333, 0.6667, 0.214], ["Ga", 0.8333, 0.1667, 0.214], ["N", 0.1667, 0.6667, 0.2272], ["N", 0.3333, 1.0, 0.2272], ["N", 0.1667, 0.1667, 0.2272], ["N", 0.3333, 0.5, 0.2272], ["N", 0.5, 0.8333, 0.2272], ["N", 0.5, 0.3333, 0.2272], ["N", 0.6667, 0.6667, 0.2272], ["N", 0.8333, 1.0, 0.2272], ["N", 0.6667, 0.1667, 0.2272], ["N", 0.8333, 0.5, 0.2272], ["N", 0.0, 0.8333, 0.2272], ["N", 1.0, 0.3333, 0.2272], ["H", 0.3333, 1.0, 0.2482], ["H", 0.1667, 0.1667, 0.2482], ["H", 0.3333, 0.5, 0.2482], ["H", 0.5, 0.8333, 0.2482], ["H", 0.6667, 0.6667, 0.2482], ["H", 0.6667, 0.1667, 0.2482], ["H", 0.8333, 0.5, 0.2482], ["H", 0.0, 0.8333, 0.2482], ["H", 1.0, 0.3333, 0.2482], ["O", 0.801, 0.6188, 0.6173], ["O", 0.5059, 0.6716, 0.6016], ["O", 0.9717, 0.6231, 0.9011], ["O", 0.7895, 0.9876, 0.7104], ["O", 0.1641, 0.8389, 0.9603], ["O", 0.7347, 0.5133, 0.8666], ["Ba", 0.5465, 0.3314, 0.6894], ["O", 0.9577, 0.1401, 0.9136], ["O", 0.9238, 0.8054, 0.7925], ["O", 0.9521, 0.8561, 0.9228], ["Ba", 0.6333, 0.0276, 0.823], ["O", 0.7559, 0.1063, 0.759], ["Ge", 0.3345, 0.6481, 0.785], ["O", 0.1701, 0.5034, 0.7893], ["O", 0.9766, 0.7924, 0.852], ["Ge", 0.737, 0.0159, 0.6782], ["Ge", 0.2851, 0.2813, 0.6358], ["O", 0.036, 0.3952, 0.6815], ["Ba", 0.237, 0.8376, 0.8741], ["Ge", 0.6146, 0.3486, 0.852], ["Ge", 0.3232, 0.8246, 0.9456], ["O", 0.9151, 0.1827, 0.6141], ["O", 0.9734, 0.2239, 0.8274], ["O", 0.4276, 0.0385, 0.8031], ["O", 0.2135, 0.0314, 0.9157], ["O", 0.2734, 0.3727, 0.608], ["O", 0.948, 0.9883, 0.7558], ["O", 0.2, 0.5206, 0.7316], ["O", 0.4186, 0.5758, 0.7663], ["Ge", 0.531, 0.6231, 0.738], ["O", 0.5015, 0.7107, 0.7115], ["O", 0.2914, 0.1174, 0.963], ["O", 0.1911, 0.8589, 0.6178], ["O", 0.1604, 0.7942, 0.8137], ["O", 0.4428, 0.2939, 0.8624], ["O", 0.6774, 0.2943, 0.7741], ["Ge", 0.7913, 0.5778, 0.8996], ["Ge", 0.792, 0.2784, 0.7505], ["Ge", 0.7923, 0.7697, 0.9422], ["O", 0.9443, 0.4118, 0.7644], ["O", 0.0198, 0.4036, 0.9185], ["O", 0.3502, 0.1403, 0.7188], ["Ba", 0.6413, 0.6769, 0.6516], ["O", 0.1449, 0.3298, 0.9593], ["Ge", 0.103, 0.9569, 0.9447], ["O", 0.0011, 0.9961, 0.9657], ["O", 0.2008, 0.9745, 0.7683], ["O", 0.694, 0.7632, 0.7507], ["Ge", 0.349, 0.3827, 0.8561], ["Ge", 0.8171, 0.7197, 0.7605], ["O", 0.5616, 0.89, 0.6713], ["Ge", 0.7422, 0.4466, 0.7951], ["Ge", 0.9824, 0.728, 0.821], ["Ge", 0.9824, 0.2498, 0.9402], ["O", 0.2762, 0.6689, 0.6801], ["O", 0.5996, 0.3912, 0.817], ["Ge", 0.0959, 0.3975, 0.7577], ["O", 0.4237, 0.3968, 0.655], ["Ba", 0.338, 0.5053, 0.9229], ["O", 0.4804, 0.2579, 0.9205], ["O", 0.3825, 0.9076, 0.7134], ["Ge", 0.3384, 0.0049, 0.6303], ["Ge", 0.8789, 0.0821, 0.7392], ["O", 0.1026, 0.0792, 0.8108], ["Ge", 0.597, 0.3825, 0.9447], ["Ge", 0.0345, 0.5628, 0.9295], ["Ge", 0.1376, 0.5495, 0.7004], ["Ge", 0.3843, 0.0924, 0.9346], ["Ge", 0.9633, 0.0795, 0.6328], ["O", 0.4587, 0.5657, 0.8609], ["O", 0.5152, 0.4716, 0.9592], ["O", 0.9744, 0.9555, 0.6132], ["O", 0.8439, 0.1967, 0.9626], ["O", 0.3545, 0.6998, 0.9621], ["O", 0.3254, 0.1563, 0.6171], ["O", 0.8991, 0.5463, 0.8134], ["O", 0.6757, 0.3301, 0.6155], ["O", 0.6203, 0.2787, 0.9676], ["O", 0.8081, 0.4439, 0.6641], ["Ba", 0.9784, 0.3926, 0.8639], ["O", 0.3901, 0.9503, 0.9173], ["O", 0.4879, 0.851, 0.8619], ["O", 0.7455, 0.4461, 0.924], ["O", 0.2224, 0.604, 0.8574], ["O", 0.705, 0.6662, 0.9116], ["O", 0.135, 0.2684, 0.7733], ["O", 0.9843, 0.5031, 0.616], ["O", 0.5206, 0.4706, 0.7282], ["O", 0.3229, 0.7869, 0.7694], ["O", 0.4851, 0.0105, 0.616], ["O", 0.69, 0.2462, 0.8518], ["Ge", 0.9623, 0.7264, 0.7041], ["O", 0.0062, 0.5918, 0.7049], ["Ge", 0.2916, 0.9913, 0.6997], ["Ge", 0.3988, 0.6822, 0.8498], ["O", 0.7603, 0.1779, 0.67], ["O", 0.2118, 0.6863, 0.9207], ["O", 0.8239, 0.6608, 0.9633], ["O", 0.4467, 0.9864, 0.9641], ["O", 0.6879, 0.8232, 0.9589], ["Ge", 0.8602, 0.3453, 0.6841], ["Ba", 0.4062, 0.28, 0.7681], ["Ba", 0.0301, 0.044, 0.8779], ["O", 0.8092, 0.6827, 0.6886], ["O", 0.7634, 0.3116, 0.7162], ["O", 0.2115, 0.3187, 0.8786], ["O", 0.8241, 0.9665, 0.655], ["O", 0.1209, 0.1768, 0.6515], ["O", 0.4407, 0.72, 0.8138], ["Ge", 0.1185, 0.2527, 0.8099], ["O", 0.9929, 0.2558, 0.7309], ["O", 0.9557, 0.7459, 0.7407], ["Ge", 0.0572, 0.9817, 0.781], ["O", 0.1135, 0.8804, 0.6939], ["Ge", 0.4285, 0.8001, 0.6959], ["Ge", 0.287, 0.901, 0.7886], ["Ge", 0.8247, 0.4763, 0.6278], ["O", 0.3631, 0.0473, 0.6656], ["O", 0.7128, 0.5514, 0.7727], ["O", 0.9984, 0.5434, 0.9637], ["O", 0.2937, 0.3544, 0.8209]]}, "structure_after_r2scan": {"lattice_angstrom": [[9.567, 5.524, 0.0], [-9.567, 5.524, 0.0], [0.0, 0.0, 48.551]], "sites_fractional": [["Ga", 0.0026, 0.498, 0.5792], ["Ga", 0.1716, 0.834, 0.5802], ["Ga", 0.9939, 0.9883, 0.5768], ["Ga", 0.1731, 0.3343, 0.5758], ["Ga", 0.3511, 0.6687, 0.5773], ["Ga", 0.3308, 0.1681, 0.5772], ["Ga", 0.4933, 0.5118, 0.5783], ["Ga", 0.6515, 0.8154, 0.5763], ["Ga", 0.5018, 0.0051, 0.578], ["Ga", 0.6653, 0.3311, 0.5773], ["Ga", 0.8339, 0.6584, 0.5788], ["Ga", 0.8395, 0.1642, 0.5794], ["N", 0.1752, 0.6668, 0.5676], ["N", 0.3338, 0.0032, 0.5647], ["N", 0.1607, 0.1596, 0.5645], ["N", 0.3314, 0.5017, 0.5614], ["N", 0.5009, 0.8415, 0.5635], ["N", 0.4977, 0.3388, 0.5663], ["N", 0.6733, 0.662, 0.5637], ["N", 0.8247, 0.9898, 0.5655], ["N", 0.6725, 0.1667, 0.5653], ["N", 0.8362, 0.4962, 0.5642], ["N", 0.0017, 0.8246, 0.5655], ["N", 0.004, 0.3328, 0.5653], ["Ga", 0.168, 0.6667, 0.5258], ["Ga", 0.3331, 1.0, 0.5247], ["Ga", 0.166, 0.1656, 0.5242], ["Ga", 0.3335, 0.5006, 0.5228], ["Ga", 0.4999, 0.8348, 0.5238], ["Ga", 0.4998, 0.3349, 0.5252], ["Ga", 0.6681, 0.6658, 0.5241], ["Ga", 0.8316, 0.9989, 0.5249], ["Ga", 0.6678, 0.1663, 0.525], ["Ga", 0.8339, 0.5, 0.5246], ["Ga", 0.0001, 0.8312, 0.525], ["Ga", 0.0003, 0.3337, 0.5249], ["N", 0.0, 0.5, 0.5112], ["N", 0.1667, 0.8333, 0.5112], ["N", 0.0, 0.0, 0.5112], ["N", 0.1667, 0.3333, 0.5112], ["N", 0.3333, 0.6667, 0.5112], ["N", 0.3333, 0.1667, 0.5112], ["N", 0.5, 0.5, 0.5112], ["N", 0.6667, 0.8333, 0.5112], ["N", 0.5, 0.0, 0.5112], ["N", 0.6667, 0.3333, 0.5112], ["N", 0.8333, 0.6667, 0.5112], ["N", 0.8333, 0.1667, 0.5112], ["Ga", 0.0, 0.5, 0.4709], ["Ga", 0.1667, 0.8333, 0.4709], ["Ga", 0.0, 0.0, 0.4709], ["Ga", 0.1667, 0.3333, 0.4709], ["Ga", 0.3333, 0.6667, 0.4709], ["Ga", 0.3333, 0.1667, 0.4709], ["Ga", 0.5, 0.5, 0.4709], ["Ga", 0.6667, 0.8333, 0.4709], ["Ga", 0.5, 0.0, 0.4709], ["Ga", 0.6667, 0.3333, 0.4709], ["Ga", 0.8333, 0.6667, 0.4709], ["Ga", 0.8333, 0.1667, 0.4709], ["N", 0.1667, 0.6667, 0.4577], ["N", 0.3333, 1.0, 0.4577], ["N", 0.1667, 0.1667, 0.4577], ["N", 0.3333, 0.5, 0.4577], ["N", 0.5, 0.8333, 0.4577], ["N", 0.5, 0.3333, 0.4577], ["N", 0.6667, 0.6667, 0.4577], ["N", 0.8333, 1.0, 0.4577], ["N", 0.6667, 0.1667, 0.4577], ["N", 0.8333, 0.5, 0.4577], ["N", 0.0, 0.8333, 0.4577], ["N", 1.0, 0.3333, 0.4577], ["Ga", 0.1667, 0.6667, 0.4174], ["Ga", 0.3333, 1.0, 0.4174], ["Ga", 0.1667, 0.1667, 0.4174], ["Ga", 0.3333, 0.5, 0.4174], ["Ga", 0.5, 0.8333, 0.4174], ["Ga", 0.5, 0.3333, 0.4174], ["Ga", 0.6667, 0.6667, 0.4174], ["Ga", 0.8333, 1.0, 0.4174], ["Ga", 0.6667, 0.1667, 0.4174], ["Ga", 0.8333, 0.5, 0.4174], ["Ga", 0.0, 0.8333, 0.4174], ["Ga", 1.0, 0.3333, 0.4174], ["N", 0.0, 0.5, 0.4042], ["N", 0.1667, 0.8333, 0.4042], ["N", 0.0, 0.0, 0.4042], ["N", 0.1667, 0.3333, 0.4042], ["N", 0.3333, 0.6667, 0.4042], ["N", 0.3333, 0.1667, 0.4042], ["N", 0.5, 0.5, 0.4042], ["N", 0.6667, 0.8333, 0.4042], ["N", 0.5, 0.0, 0.4042], ["N", 0.6667, 0.3333, 0.4042], ["N", 0.8333, 0.6667, 0.4042], ["N", 0.8333, 0.1667, 0.4042], ["Ga", 0.0, 0.5, 0.3639], ["Ga", 0.1667, 0.8333, 0.3639], ["Ga", 0.0, 0.0, 0.3639], ["Ga", 0.1667, 0.3333, 0.3639], ["Ga", 0.3333, 0.6667, 0.3639], ["Ga", 0.3333, 0.1667, 0.3639], ["Ga", 0.5, 0.5, 0.3639], ["Ga", 0.6667, 0.8333, 0.3639], ["Ga", 0.5, 0.0, 0.3639], ["Ga", 0.6667, 0.3333, 0.3639], ["Ga", 0.8333, 0.6667, 0.3639], ["Ga", 0.8333, 0.1667, 0.3639], ["N", 0.1667, 0.6667, 0.3507], ["N", 0.3333, 1.0, 0.3507], ["N", 0.1667, 0.1667, 0.3507], ["N", 0.3333, 0.5, 0.3507], ["N", 0.5, 0.8333, 0.3507], ["N", 0.5, 0.3333, 0.3507], ["N", 0.6667, 0.6667, 0.3507], ["N", 0.8333, 1.0, 0.3507], ["N", 0.6667, 0.1667, 0.3507], ["N", 0.8333, 0.5, 0.3507], ["N", 0.0, 0.8333, 0.3507], ["N", 1.0, 0.3333, 0.3507], ["H", 0.3333, 1.0, 0.3297], ["H", 0.1667, 0.1667, 0.3297], ["H", 0.3333, 0.5, 0.3297], ["H", 0.5, 0.8333, 0.3297], ["H", 0.6667, 0.6667, 0.3297], ["H", 0.6667, 0.1667, 0.3297], ["H", 0.8333, 0.5, 0.3297], ["H", 0.0, 0.8333, 0.3297], ["H", 1.0, 0.3333, 0.3297], ["Ga", 0.999, 0.5034, 0.9998], ["Ga", 0.1636, 0.8339, 0.0011], ["Ga", 0.999, 0.0023, 0.0033], ["Ga", 0.1621, 0.3317, 0.998], ["Ga", 0.3353, 0.6711, 0.9994], ["Ga", 0.3316, 0.1633, 0.0003], ["Ga", 0.5017, 0.4985, 0.9993], ["Ga", 0.669, 0.8331, 0.9981], ["Ga", 0.4979, 0.9967, 0.0013], ["Ga", 0.6614, 0.3261, 0.0018], ["Ga", 0.83, 0.663, 0.0006], ["Ga", 0.8335, 0.1707, 0.9997], ["N", 0.1675, 0.6693, 0.0132], ["N", 0.3302, 0.9985, 0.0142], ["N", 0.1684, 0.1708, 0.0134], ["N", 0.3325, 0.4997, 0.0107], ["N", 0.5039, 0.8316, 0.0132], ["N", 0.4947, 0.3312, 0.0138], ["N", 0.6643, 0.6658, 0.0132], ["N", 0.8304, 0.0019, 0.0131], ["N", 0.665, 0.1624, 0.0139], ["N", 0.8292, 0.4961, 0.0133], ["N", 0.9972, 0.8311, 0.0137], ["N", 0.0018, 0.3381, 0.013], ["Ga", 0.167, 0.667, 0.0534], ["Ga", 0.333, 0.0001, 0.0539], ["Ga", 0.1679, 0.1685, 0.0535], ["Ga", 0.3331, 0.4997, 0.0523], ["Ga", 0.5011, 0.8329, 0.0532], ["Ga", 0.4989, 0.3333, 0.0537], ["Ga", 0.666, 0.6669, 0.0532], ["Ga", 0.8315, 0.0, 0.0533], ["Ga", 0.6667, 0.1658, 0.0537], ["Ga", 0.833, 0.4995, 0.0535], ["Ga", 0.9997, 0.8325, 0.0539], ["Ga", 0.0006, 0.3342, 0.0531], ["N", 0.0, 0.5, 0.0667], ["N", 0.1667, 0.8333, 0.0667], ["N", 0.0, 0.0, 0.0667], ["N", 0.1667, 0.3333, 0.0667], ["N", 0.3333, 0.6667, 0.0667], ["N", 0.3333, 0.1667, 0.0667], ["N", 0.5, 0.5, 0.0667], ["N", 0.6667, 0.8333, 0.0667], ["N", 0.5, 0.0, 0.0667], ["N", 0.6667, 0.3333, 0.0667], ["N", 0.8333, 0.6667, 0.0667], ["N", 0.8333, 0.1667, 0.0667], ["Ga", 0.0, 0.5, 0.107], ["Ga", 0.1667, 0.8333, 0.107], ["Ga", 0.0, 0.0, 0.107], ["Ga", 0.1667, 0.3333, 0.107], ["Ga", 0.3333, 0.6667, 0.107], ["Ga", 0.3333, 0.1667, 0.107], ["Ga", 0.5, 0.5, 0.107], ["Ga", 0.6667, 0.8333, 0.107], ["Ga", 0.5, 0.0, 0.107], ["Ga", 0.6667, 0.3333, 0.107], ["Ga", 0.8333, 0.6667, 0.107], ["Ga", 0.8333, 0.1667, 0.107], ["N", 0.1667, 0.6667, 0.1202], ["N", 0.3333, 1.0, 0.1202], ["N", 0.1667, 0.1667, 0.1202], ["N", 0.3333, 0.5, 0.1202], ["N", 0.5, 0.8333, 0.1202], ["N", 0.5, 0.3333, 0.1202], ["N", 0.6667, 0.6667, 0.1202], ["N", 0.8333, 1.0, 0.1202], ["N", 0.6667, 0.1667, 0.1202], ["N", 0.8333, 0.5, 0.1202], ["N", 0.0, 0.8333, 0.1202], ["N", 1.0, 0.3333, 0.1202], ["Ga", 0.1667, 0.6667, 0.1605], ["Ga", 0.3333, 1.0, 0.1605], ["Ga", 0.1667, 0.1667, 0.1605], ["Ga", 0.3333, 0.5, 0.1605], ["Ga", 0.5, 0.8333, 0.1605], ["Ga", 0.5, 0.3333, 0.1605], ["Ga", 0.6667, 0.6667, 0.1605], ["Ga", 0.8333, 1.0, 0.1605], ["Ga", 0.6667, 0.1667, 0.1605], ["Ga", 0.8333, 0.5, 0.1605], ["Ga", 0.0, 0.8333, 0.1605], ["Ga", 1.0, 0.3333, 0.1605], ["N", 0.0, 0.5, 0.1737], ["N", 0.1667, 0.8333, 0.1737], ["N", 0.0, 0.0, 0.1737], ["N", 0.1667, 0.3333, 0.1737], ["N", 0.3333, 0.6667, 0.1737], ["N", 0.3333, 0.1667, 0.1737], ["N", 0.5, 0.5, 0.1737], ["N", 0.6667, 0.8333, 0.1737], ["N", 0.5, 0.0, 0.1737], ["N", 0.6667, 0.3333, 0.1737], ["N", 0.8333, 0.6667, 0.1737], ["N", 0.8333, 0.1667, 0.1737], ["Ga", 0.0, 0.5, 0.214], ["Ga", 0.1667, 0.8333, 0.214], ["Ga", 0.0, 0.0, 0.214], ["Ga", 0.1667, 0.3333, 0.214], ["Ga", 0.3333, 0.6667, 0.214], ["Ga", 0.3333, 0.1667, 0.214], ["Ga", 0.5, 0.5, 0.214], ["Ga", 0.6667, 0.8333, 0.214], ["Ga", 0.5, 0.0, 0.214], ["Ga", 0.6667, 0.3333, 0.214], ["Ga", 0.8333, 0.6667, 0.214], ["Ga", 0.8333, 0.1667, 0.214], ["N", 0.1667, 0.6667, 0.2272], ["N", 0.3333, 1.0, 0.2272], ["N", 0.1667, 0.1667, 0.2272], ["N", 0.3333, 0.5, 0.2272], ["N", 0.5, 0.8333, 0.2272], ["N", 0.5, 0.3333, 0.2272], ["N", 0.6667, 0.6667, 0.2272], ["N", 0.8333, 1.0, 0.2272], ["N", 0.6667, 0.1667, 0.2272], ["N", 0.8333, 0.5, 0.2272], ["N", 0.0, 0.8333, 0.2272], ["N", 1.0, 0.3333, 0.2272], ["H", 0.3333, 1.0, 0.2482], ["H", 0.1667, 0.1667, 0.2482], ["H", 0.3333, 0.5, 0.2482], ["H", 0.5, 0.8333, 0.2482], ["H", 0.6667, 0.6667, 0.2482], ["H", 0.6667, 0.1667, 0.2482], ["H", 0.8333, 0.5, 0.2482], ["H", 0.0, 0.8333, 0.2482], ["H", 1.0, 0.3333, 0.2482], ["O", 0.8032, 0.6161, 0.6172], ["O", 0.5099, 0.6715, 0.6023], ["O", 0.9659, 0.6264, 0.902], ["O", 0.735, 0.9627, 0.7103], ["O", 0.1617, 0.8477, 0.9603], ["O", 0.7298, 0.5172, 0.8664], ["Ba", 0.5255, 0.3233, 0.6941], ["O", 0.9409, 0.157, 0.9121], ["O", 0.8969, 0.7851, 0.7907], ["O", 0.9423, 0.8564, 0.9236], ["Ba", 0.612, 0.0296, 0.8197], ["O", 0.7467, 0.0971, 0.7591], ["Ge", 0.3056, 0.6519, 0.7788], ["O", 0.1938, 0.4735, 0.7809], ["O", 0.9477, 0.7888, 0.8529], ["Ge", 0.713, 0.0029, 0.6763], ["Ge", 0.288, 0.28, 0.6357], ["O", 0.0041, 0.3622, 0.6785], ["Ba", 0.2213, 0.8454, 0.8745], ["Ge", 0.6031, 0.3606, 0.8506], ["Ge", 0.3264, 0.8409, 0.9465], ["O", 0.8961, 0.1764, 0.6159], ["O", 0.9561, 0.2455, 0.8251], ["O", 0.4076, 0.027, 0.7957], ["O", 0.1906, 0.0474, 0.9146], ["O", 0.2804, 0.3724, 0.6076], ["O", 0.907, 0.9556, 0.7538], ["O", 0.1938, 0.4833, 0.7256], ["O", 0.4495, 0.6822, 0.7596], ["Ge", 0.5106, 0.6094, 0.7356], ["O", 0.4955, 0.6654, 0.7024], ["O", 0.2868, 0.1198, 0.9623], ["O", 0.1929, 0.8566, 0.6181], ["O", 0.143, 0.8138, 0.8165], ["O", 0.4318, 0.3063, 0.8609], ["O", 0.685, 0.278, 0.7801], ["Ge", 0.7858, 0.5797, 0.8997], ["Ge", 0.7854, 0.2705, 0.752], ["Ge", 0.7817, 0.7673, 0.9428], ["O", 0.9521, 0.3943, 0.7617], ["O", 0.038, 0.4248, 0.9202], ["O", 0.3589, 0.1037, 0.7213], ["Ba", 0.6526, 0.6727, 0.6515], ["O", 0.1429, 0.3269, 0.9593], ["Ge", 0.0941, 0.9596, 0.9453], ["O", 0.9951, 0.0026, 0.966], ["O", 0.1688, 0.9818, 0.7708], ["O", 0.6885, 0.724, 0.7438], ["Ge", 0.324, 0.3789, 0.8532], ["Ge", 0.8178, 0.6978, 0.7562], ["O", 0.5494, 0.8633, 0.6654], ["Ge", 0.7414, 0.4434, 0.7955], ["Ge", 0.961, 0.728, 0.8219], ["Ge", 0.981, 0.2611, 0.9405], ["O", 0.262, 0.6311, 0.6743], ["O", 0.5974, 0.4132, 0.8154], ["Ge", 0.0897, 0.3618, 0.7522], ["O", 0.4261, 0.39, 0.6557], ["Ba", 0.333, 0.5069, 0.9237], ["O", 0.4582, 0.2924, 0.9196], ["O", 0.3798, 0.8658, 0.7096], ["Ge", 0.3412, 0.0027, 0.6303], ["Ge", 0.8491, 0.0567, 0.7366], ["O", 0.0267, 0.0488, 0.8132], ["Ge", 0.5908, 0.3965, 0.9448], ["Ge", 0.0435, 0.5807, 0.9304], ["Ge", 0.1248, 0.5166, 0.6957], ["Ge", 0.3632, 0.12, 0.93], ["Ge", 0.9617, 0.0854, 0.6336], ["O", 0.4256, 0.5634, 0.853], ["O", 0.5116, 0.4852, 0.9602], ["O", 0.9723, 0.9608, 0.6139], ["O", 0.8439, 0.2115, 0.9631], ["O", 0.3305, 0.6914, 0.9617], ["O", 0.324, 0.1522, 0.6174], ["O", 0.895, 0.5478, 0.8143], ["O", 0.6698, 0.3263, 0.6148], ["O", 0.6026, 0.2801, 0.9662], ["O", 0.7875, 0.4316, 0.6644], ["Ba", 0.9568, 0.3829, 0.8672], ["O", 0.3823, 0.9799, 0.9184], ["O", 0.4584, 0.8468, 0.8587], ["O", 0.7314, 0.4406, 0.9226], ["O", 0.1874, 0.6046, 0.8562], ["O", 0.6965, 0.6653, 0.9119], ["O", 0.1007, 0.2225, 0.7724], ["O", 0.9786, 0.4945, 0.6169], ["O", 0.459, 0.4362, 0.7355], ["O", 0.2339, 0.7534, 0.7665], ["O", 0.4876, 0.0096, 0.6158], ["O", 0.6648, 0.2467, 0.8488], ["Ge", 0.9706, 0.7121, 0.7032], ["O", 0.0032, 0.5689, 0.7039], ["Ge", 0.3, 0.9658, 0.699], ["Ge", 0.3596, 0.6797, 0.8458], ["O", 0.7183, 0.1601, 0.672], ["O", 0.2152, 0.7123, 0.9199], ["O", 0.8115, 0.655, 0.9632], ["O", 0.4641, 0.9743, 0.9649], ["O", 0.6814, 0.8248, 0.9595], ["Ge", 0.8344, 0.3295, 0.6844], ["Ba", 0.3929, 0.244, 0.7716], ["Ba", 0.998, 0.037, 0.8786], ["O", 0.8131, 0.671, 0.6901], ["O", 0.7499, 0.3049, 0.7182], ["O", 0.1888, 0.3166, 0.876], ["O", 0.8322, 0.976, 0.658], ["O", 0.1221, 0.1849, 0.6513], ["O", 0.386, 0.7263, 0.81], ["Ge", 0.0867, 0.2363, 0.809], ["O", 0.9812, 0.2212, 0.7267], ["O", 0.9712, 0.7442, 0.7395], ["Ge", 0.0149, 0.9737, 0.7814], ["O", 0.1229, 0.8586, 0.6913], ["Ge", 0.4185, 0.7597, 0.6896], ["Ge", 0.2486, 0.8908, 0.7869], ["Ge", 0.8184, 0.4686, 0.6279], ["O", 0.3686, 0.042, 0.6659], ["O", 0.7321, 0.5216, 0.7652], ["O", 0.9941, 0.5543, 0.964], ["O", 0.2636, 0.3145, 0.8191]]}, "definitions": "The barrier for holes is the channel's valence edge less the insulator's, and that for electrons is the insulator's conduction edge less the channel's. By our own rule, the glass's valence edge passes over one filled level for every 20 anions, which in oxides usually puts it 0.2 to 0.7 eV under the highest, and with nitrogen can put it further. Its conduction edge passes over up to as many empty levels that are spread over fewer than ten atoms.", "run_times": ["r²SCAN and HSE06 on the channel's crystal (4 atoms): 11 s on 16 vCPUs (Intel Xeon).", "melt, quench and vibrations of the glass with PET-MAD, 6 runs (112 atoms): 1,061 to 2,265 s each on 4 vCPUs (AMD EPYC, Intel Xeon).", "r²SCAN relaxation of the glass in the DFT code, 6 runs (112 atoms): 229 to 1,703 s each on 16 vCPUs (Intel Xeon).", "levels of the glass in the DFT code, once with HSE06 and twice with dielectric-dependent PBE0, 6 runs (112 atoms): 592 to 1,079 s each on 16 vCPUs (Intel Xeon).", "melt and quench of the insulator on the channel with PET-MAD, 10 runs (289 atoms): 813 to 1,792 s each on 16 vCPUs (AMD EPYC, Intel Xeon).", "r²SCAN relaxation of the stack in the DFT code, 10 runs (379 atoms): 456 to 1,455 s each on 16 vCPUs (Intel Xeon)."]}